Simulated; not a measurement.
{"layers_of": "N", "formula": "N", "series": "Only the coverage changes.", "face": "δ-Ni₂Si(100)", "about": "Part of a network of reactions for the thermal atomic layer deposition of Ni2Si on itself. The slab was cut from the crystal at rev-vdW-DF2's lattice (a = 5.016, b = 3.715, c = 7.040 Å), and is 6.9 Å thick, with its lowest 44% of atoms held and Ni outermost. In rev-vdW-DF2 it had the lowest surface energy, by only 1 to 3%, of 57 endings of 9 low-index faces that aren't polar, each in its smallest cell, at chemical potentials midway between those of the film's equilibria with its two neighbouring solids. In rev-vdW-DF2's tests of this slab with Cl, CO and an adatom, a finer k-mesh than the energies' moved an energy of adsorption by up to 0.007 eV (0.5%), a wider cell (where the site was the same) by 0.009 eV (0.7%), and more held layers by 0.07 eV (5.0%), where the percentages are of those energies' mean size. The film is taken to be this form of the crystal, though it may grow in another, or be amorphous.", "method": "Plane-wave PAW DFT in our DFT code. rev-vdW-DF2 made the structures and vibrations, from starts that learned potentials proposed, and r²SCAN+rVV10, optB88-vdW and RPBE are single points on those structures. optB88-vdW is close kin to rev-vdW-DF2, so their agreement shows little. RPBE has no dispersion, so it binds large fragments too weakly, to the slab and to each other. A star marks what is adsorbed. Energies are electronic, with no zero-point energy unless they say so. PET-MAD ran with D3 dispersion. The slab is Ni48Si24, with its lowest 32 atoms held, in a cell of 1.05 nm² by 22.5 Å, with a dipole correction. Its k-mesh is 2×2 shifted for structures and 3×3 for energies, which are extrapolated from a Gaussian smearing of 0.2 eV. Each energy had a search for lower electronic states. rev-vdW-DF2's also tested for a magnet, and the other methods have spin only where it found one. Each layer is the lowest that was found with every copy whole and touching the slab, and with no atom of the slab over about 1.8 Å from its site. It has to repeat with the cell, so an order that doesn't fit is missed. Copies may not come within bonding distance, of about 1.25 single bonds, except by metal, Si or B atoms, or as bare P. Nothing here tests a layer against breaking up, or against a compound of the film.", "known_errors": ["Against 9 binding energies of H, O and small molecules on Ru, Rh and Ir, derived from measurements, the mean absolute error was 0.33 eV (29% of the mean size) in rev-vdW-DF2, 0.49 (43%) in r²SCAN+rVV10, 0.33 (29%) in optB88-vdW and 0.29 (25%) in RPBE. In rev-vdW-DF2, all of them were too strong. RPBE's error is mostly that of NH₃ and two alkanes, which it binds too weakly or not at all. In rev-vdW-DF2, 7 differences between them of over 0.2 eV (0.61 on average) were 25% off, and 100% had the right sign. So rev-vdW-DF2 missed our pass mark (0.2 eV and 25%, with differences under 50% off and 85% right in sign). Trends between faces are barely tested. No measured case had a halogen, a precursor or a large ligand, or was on Mo or a compound.", "Against the 7 densest layers seen in vacuum on Ru and Rh, the mean absolute error was 0.10 of a layer (17% of the mean size) in rev-vdW-DF2, 0.14 (23%) in r²SCAN+rVV10, 0.10 (17%) in optB88-vdW and 0.08 (14%) in RPBE. Ours end where one more molecule binds by under 30 kT, partly at assumed temperatures, and Cl's and Br's were 56% and 31% too dense in rev-vdW-DF2, though slow sticking may limit the measured ones. Against 2 measured falls of binding with coverage on Ru, the mean absolute error was 0.18 eV (41% of the mean size) in rev-vdW-DF2, 0.15 (34%) in r²SCAN+rVV10, 0.18 (40%) in optB88-vdW and 0.07 (16%) in RPBE. So rev-vdW-DF2 met our pass mark (20% in the layers, and 0.2 eV and 50% in the falls). No measured case was of a large ligand, or on Mo or a compound.", "For 42 random fragments and faces, a search twice as long from another seed differed by 0.010 eV a copy on average over 216 counts (4% of their mean change with coverage), and 0.24 at worst, where no atom of the slab had moved by over 0.8 Å. Where one had, it was 0.037 eV a copy on average over 69 counts (11% of their mean change with coverage), and 0.23 at worst.", "In 54 random cases with no spin in the narrower cells, VASP's r²SCAN+rVV10 gave the changes in a copy's mean energy with coverage within 0.011 eV of this program's on average (2.4% of their mean size), and 0.05 eV at worst."], "search": "At each count the learned potential PET-MAD began 64 to 128 relaxations, of ordered and random arrangements and of changes to the lowest. Another learned potential also ranked the lowest, with short anneals. DFT relaxed up to 4 of each count, and a lower one may exist.", "reaction": "½ N2(g) → N*", "how_to_read": "A further copy's energy is the mean for those added since the row before. Structures have z from the clean slab's highest atom. Only the last listed copy vibrates, with everything else still, and it needn't be a typical one.", "clean_face_in_rev-vdW-DF2": {"sides_Å": [[10.24, 0.0], [-0.55, 10.22]], "repeats_of_its_smallest_cell": 4, "work_function_eV": 4.95, "highest_atoms_Å": "Ni 7.19 0.84 -2.36; Ni 4.50 3.40 -2.36; Ni 9.34 8.51 -2.36; Ni 1.80 5.95 -2.36; Ni 5.19 6.83 -1.86; Ni 2.49 9.38 -1.86; Ni 7.89 4.27 -1.86; Ni 0.35 1.72 -1.85; Ni 6.86 8.59 -1.33; Ni 4.71 0.92 -1.33; Ni 9.55 6.03 -1.33; Ni 2.01 3.48 -1.33; Si 8.38 10.20 -0.63; Si 6.24 2.53 -0.63; Si 0.85 7.64 -0.63; Si 3.54 5.09 -0.63; Si 4.67 8.98 -0.65; Si 2.52 1.31 -0.65; Si 7.36 6.42 -0.64; Si -0.17 3.87 -0.65; Ni 3.08 7.30 -0.69; Ni 0.39 9.86 -0.69; Ni 5.78 4.75 -0.69; Ni 8.47 2.20 -0.69; Ni 6.74 0.36 0.00; Ni 4.04 2.91 0.00; Ni 8.88 8.02 0.00; Ni 1.34 5.47 0.00"}, "layers": [{"copies": 1, "per_nm²": 1.0, "each_further_copy_eV": {"rev-vdW-DF2": 0.07, "r²SCAN+rVV10": -0.08, "optB88-vdW": 0.12, "RPBE": 0.56, "range": "0.64 eV, 308% of their mean size (0.20 eV without RPBE)", "signs": "differ"}, "in_rev-vdW-DF2": {"copies_by_their_bonds": {"N to 3 Ni and 1 Si": 1}, "bonds_to_the_slab_Å": {"N–Ni": "1.86 to 2.07", "N–Si": "1.77"}, "mean_bader_charge_e": -1.41, "work_function_eV": 5.05, "largest_move_of_a_slab_atom_Å": 0.41, "the_last_copy's_wavenumbers_cm-1": "314 532 555", "structure_Å": "N 0.18 6.94 0.33"}}, {"copies": 4, "per_nm²": 3.8, "each_further_copy_eV": {"rev-vdW-DF2": 0.22, "r²SCAN+rVV10": 0.08, "optB88-vdW": 0.27, "RPBE": 0.72, "range": "0.64 eV, 198% of their mean size (0.19 eV without RPBE)", "signs": "agree"}, "mean_of_all_copies_eV": {"rev-vdW-DF2": 0.18, "r²SCAN+rVV10": 0.04, "optB88-vdW": 0.24, "RPBE": 0.68}, "in_rev-vdW-DF2": {"copies_by_their_bonds": {"N to 3 Ni and 1 Si": 4}, "bonds_to_the_slab_Å": {"N–Ni": "1.89 to 2.02", "N–Si": "1.77"}, "to_the_nearest_other_copy_Å": "3.71", "mean_bader_charge_e": -1.43, "work_function_eV": 5.32, "largest_move_of_a_slab_atom_Å": 0.31, "the_last_copy's_wavenumbers_cm-1": "353 543 552", "structure_Å": "N 2.82 4.33 0.40; N 0.13 6.89 0.40; N 5.52 1.78 0.40; N 7.67 9.44 0.40"}}, {"copies": 6, "per_nm²": 5.7, "mean_of_all_copies_eV": {"rev-vdW-DF2": 0.31, "r²SCAN+rVV10": 0.23, "optB88-vdW": 0.28, "RPBE": 0.77}, "in_rev-vdW-DF2": {"copies_by_their_bonds": {"N to 3 Ni and 1 Si": 4, "N to 1 Ni and 2 Si": 1, "N to 2 Ni and 2 Si": 1}, "bonds_to_the_slab_Å": {"N–Ni": "1.86 to 2.11", "N–Si": "1.73 to 1.77"}, "to_the_nearest_other_copy_Å": "2.64 to 3.68", "mean_bader_charge_e": -1.59, "work_function_eV": 5.24, "largest_move_of_a_slab_atom_Å": 1.41, "the_last_copy_is_bonded": "N to 3 Ni and 1 Si", "the_last_copy's_wavenumbers_cm-1": "381 551 588", "structure_Å": "N 0.38 7.00 0.33; N 2.87 4.35 0.38; N 7.50 9.35 0.56; N 2.95 8.59 0.54; N -0.09 9.50 1.03; N 5.50 1.78 0.38"}}, {"copies": 8, "per_nm²": 7.6, "mean_of_all_copies_eV": {"rev-vdW-DF2": 0.36, "r²SCAN+rVV10": 0.28, "optB88-vdW": 0.32, "RPBE": 0.79}, "in_rev-vdW-DF2": {"copies_by_their_bonds": {"N to 3 Ni and 1 Si": 4, "N to 2 Ni and 1 Si": 2, "N to 1 Ni and 2 Si": 1, "N to 2 Ni and 2 Si": 1}, "bonds_to_the_slab_Å": {"N–Ni": "1.80 to 2.29", "N–Si": "1.71 to 1.92"}, "to_the_nearest_other_copy_Å": "2.83 to 3.57", "mean_bader_charge_e": -1.55, "work_function_eV": 5.29, "largest_move_of_a_slab_atom_Å": 1.53, "the_last_copy_is_bonded": "N to 2 Ni and 2 Si", "the_last_copy's_wavenumbers_cm-1": "316 430 761", "structure_Å": "N 1.68 7.29 0.62; N 9.38 0.64 0.10; N 4.74 6.10 -0.19; N 8.35 8.00 1.02; N 1.28 3.75 0.48; N 4.60 2.41 0.98; N 7.16 3.57 -0.25; N 6.07 9.59 0.51"}}, {"copies": 10, "per_nm²": 9.6, "mean_of_all_copies_eV": {"rev-vdW-DF2": 0.44, "r²SCAN+rVV10": 0.35, "optB88-vdW": 0.41, "RPBE": 0.93}, "in_rev-vdW-DF2": {"copies_by_their_bonds": {"N to 3 Ni and 1 Si": 5, "N to 2 Ni and 1 Si": 2, "N to 2 Ni and 2 Si": 2, "N to 3 Ni and 2 Si": 1}, "bonds_to_the_slab_Å": {"N–Ni": "1.79 to 2.21", "N–Si": "1.68 to 1.87"}, "to_the_nearest_other_copy_Å": "2.64 to 3.04", "copies_under_a_slab_atom": 3, "mean_bader_charge_e": -1.56, "work_function_eV": 5.35, "largest_move_of_a_slab_atom_Å": 1.65, "the_last_copy_is_bonded": "N to 3 Ni and 2 Si", "the_last_copy's_wavenumbers_cm-1": "321 533 634", "structure_Å": "N 0.02 9.66 1.47; N 8.34 7.37 -0.25; N 2.65 2.74 0.53; N 4.41 5.11 0.36; N 9.92 2.15 0.21; N 8.35 0.05 -0.08; N 5.52 1.77 0.22; N 9.21 4.83 -0.24; N 2.05 6.21 1.01; N 2.92 8.48 -0.15"}}, {"copies": 12, "per_nm²": 11.5, "mean_of_all_copies_eV": {"rev-vdW-DF2": 0.7, "r²SCAN+rVV10": 0.63, "optB88-vdW": 0.68, "RPBE": 1.16}, "in_rev-vdW-DF2": {"copies_by_their_bonds": {"N to 2 Ni and 1 Si": 5, "N to 2 Ni and 2 Si": 2, "N to 1 Ni and 1 Si": 2, "N to 4 Ni and 1 Si": 2, "N to 3 Ni and 1 Si": 1}, "bonds_to_the_slab_Å": {"N–Ni": "1.76 to 2.20", "N–Si": "1.67 to 1.86"}, "to_the_nearest_other_copy_Å": "2.56 to 3.20", "copies_under_a_slab_atom": 3, "mean_bader_charge_e": -1.45, "work_function_eV": 6.25, "largest_move_of_a_slab_atom_Å": 1.53, "the_last_copy_is_bonded": "N to 4 Ni and 1 Si", "the_last_copy's_wavenumbers_cm-1": "371 537 675", "structure_Å": "N 5.35 0.02 0.39; N 6.59 8.07 0.64; N 3.46 5.71 0.61; N 0.09 8.83 0.54; N 3.48 2.55 1.64; N 8.74 6.76 0.19; N 8.71 0.86 0.47; N 5.92 3.61 0.55; N 1.12 2.42 -0.14; N 0.53 4.88 1.60; N 9.40 4.14 -0.99; N 2.99 0.66 -0.88"}}], "denser_layers": "With 13 copies PET-MAD's relaxations left no such layer: two copies came within bonding distance (22 starts); one of the slab's atoms left its site (10 starts). DFT didn't try that count. So the last row is where the search ended, and a real layer may saturate before or after it.", "lower_structures": ["In rev-vdW-DF2, with 12 in the cell, a start in which one of the slab's atoms left its site ended 1.78 eV a cell lower, so that layer is at best metastable."], "whether_the_methods_agree_on_further_copies": {"margin_eV": 0.05, "on_each_member's_sign": {"agree": 1, "disagree": 1}, "on_each_pair's_order": {"agree": 1, "disagree": 0}}, "doubts": ["Some of these results are doubtful; see the notes after them."], "notes_on_the_results": {"doubts": ["With 6, 8, 10, 12 in the cell, atoms of the slab move by up to 1.6 Å, which the listed structures don't show. So those energies include a lifting of atoms or a rebuilding of the face, which wasn't searched for itself. They can lie several eV a cell above the lowest, so no further copy's energy is listed between such a row and the next."]}, "run_times": ["a search for a fragment's layers with the learned potential PET-MAD (88 atoms): 2,774 s on 16 vCPUs (AMD EPYC).", "anneals by molecular dynamics, and relaxations with a learned potential, and not DFT, 6 runs (73 to 84 atoms): 97 to 134 s each on one shared H100.", "relaxations with a learned potential, and not DFT, 6 runs (73 to 84 atoms): 1 to 3 s each on one shared H100.", "rev-vdW-DF2 relaxation of a slab in our DFT code, 21 runs (72 to 84 atoms): 23 to 204 s each on 16 vCPUs (AMD EPYC, Intel Xeon).", "rev-vdW-DF2 single point on a slab in our DFT code, with a search for lower electronic states, 8 runs (72 to 84 atoms): 21 to 470 s each on 16 vCPUs (AMD EPYC).", "r²SCAN+rVV10 single point on a slab in our DFT code, with a search for lower electronic states, 7 runs (72 to 84 atoms): 89 to 239 s each on 16 vCPUs (AMD EPYC).", "optB88-vdW single point on a slab in our DFT code, with a search for lower electronic states, 7 runs (72 to 84 atoms): 32 to 59 s each on 16 vCPUs (AMD EPYC).", "RPBE single point on a slab in our DFT code, with a search for lower electronic states, 7 runs (72 to 84 atoms): 26 to 53 s each on 16 vCPUs (AMD EPYC).", "rev-vdW-DF2 force constants of an adsorbate by finite differences in our DFT code, 6 runs (73 to 84 atoms): 103 to 134 s each on 16 vCPUs (AMD EPYC)."]}